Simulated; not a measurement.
{"formula": "Ag2TaF8", "space_group": "C2/m", "property": "Bader charges", "method": {"name": "r²SCAN+rVV10, with Bader's analysis of the density", "program": "our DFT code", "known_error": "In our tests on over 100 crystals, our DFT code's and VASP's mean charges of an element differed by 0.01 e in the median, and by about 0.3 e at most, in perchlorates, where our DFT code's match a calculation with all the electrons."}, "notes": ["A Bader charge is not an oxidation state: in a salt it's usually smaller, and in an alloy it also counts how the atoms share the space.", "Our own script averages the atoms' charges, and gives any maximum of the density on a bond between two like atoms of a non-metal or metalloid to those atoms.", "Electrons between the atoms, as in an electride, count as an atom's unless the density has a maximum there.", "The values leave out spin–orbit coupling.", "The remaining notes are on the crystal's structure and ground state.", "Without a U, r²SCAN+rVV10 can turn an insulating oxide or halide with moments into a metal.", "r²SCAN+rVV10 can give a metal moments that are too large, or that the real one lacks, and can choose the wrong order."], "caution": "The crystal's structure or ground state is in some doubt; see the notes after the results.", "structure": {"cell": {"a": 9.529, "b": 7.672, "c": 4.452, "beta": 104.98}, "sites": [["Ag", "4i", 0.3638, 0, 0.6791], ["Ta", "2a", 0, 0, 0], ["F", "4i", 0.1257, 0, 0.7311], ["F", "4i", 0.3922, 0, 0.1993], ["F", "8j", 0.1191, 0.1776, 0.2368]], "relaxed_in": "r²SCAN+rVV10", "starting_structure": "a calculated one from the Alexandria database"}, "values": {"mean_charges_e": {"Ag": 1.09, "Ta": 3.29, "F": -0.68}, "mean_basin_volumes_Å3": {"Ag": 16.9, "Ta": 8.6, "F": 14.4}}, "ground_state": {"method": "r²SCAN+rVV10", "program": "our DFT code", "energy_above_hull_meV_per_atom": 41, "magnetic_order": "ferromagnetic", "kind_of_order_is_decided_in_this_method": false}, "notes_on_the_results": {"notes": ["The remaining notes are on the crystal's structure and ground state.", "The magnetic order is undecided, since the lowest states are too close to rank with confidence.", "The ground state's Fermi level lies about 0.5 eV below a gap of about 2.8 eV, with 1 hole between them for every 11 atoms."]}, "run_times": {"this_property": ["Our DFT code, r²SCAN+rVV10 single point with Bader charges (11 atoms, 640 k-points, spin-polarised): 47 s on 16 vCPUs (AMD EPYC)."]}}